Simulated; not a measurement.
{"formula": "K3PaV2O8", "space_group": "C2/m", "property": "effective masses", "method": {"name": "r²SCAN without spin–orbit coupling or phonons, as the bare bands' conductivity masses, averaged over each edge's carriers at 300 K", "program": "The DFT code and BoltzTraP2 26.3.1"}, "notes": ["A carrier's mass is the harmonic mean over directions.", "The distance to the next band is the least at one k-point, among the states within 0.1 eV of the edge.", "The moments are held in their order, which a real crystal may have lost at 300 K. Another order, even of nearly the same energy, can halve or double a heavy mass.", "In reality an actinide's 5f bands are much changed by spin–orbit coupling and by correlation, which are left out, so the figures for any edge that is made of them are only a rough guide.", "The remaining notes are on the crystal's structure and ground state.", "Few compounds of Pa have been made, so a missing competing phase is likelier than usual.", "r²SCAN can choose the wrong magnetic order, or give one to a crystal that really has none."], "caution": "Some of these results are doubtful; see the notes after them.", "values": {"electron_mass_mₑ": 3.7, "electron_masses_by_direction_mₑ": {"along b": 2.0, "normal to the bc plane": 3.7, "along c": 25}, "electron_density_of_states_mass_mₑ": 4.1, "effective_density_of_conduction_states_at_300_K_per_cm3": 2.1e+20, "distance_to_the_next_conduction_band_of_its_spin_eV": 0.02, "hole_mass_mₑ": 12, "hole_masses_by_direction_mₑ": {"at 10° from a": 8.6, "along b": 9.8, "at 10° from the normal to the ab plane": 25}, "hole_density_of_states_mass_mₑ": 9.7, "effective_density_of_valence_states_at_300_K_per_cm3": 7.6e+20, "distance_to_the_next_valence_band_of_its_spin_eV": 0.0}, "structure": {"cell": {"a": 10.246, "b": 5.979, "c": 7.589, "beta": 92.61}, "sites": [["K", "2a", 0, 0, 0], ["K", "4i", 0.324, 0, 0.3208], ["Pa", "2c", 0, 0, 0.5], ["V", "4i", 0.3443, 0, 0.7695], ["O", "4i", 0.1797, 0, 0.6549], ["O", "4i", 0.3253, 0, 0.984], ["O", "8j", 0.077, 0.2551, 0.323]], "relaxed_in": "r²SCAN", "starting_structure": "a calculated one from the Alexandria database"}, "ground_state": {"method": "r²SCAN", "program": "dft", "energy_above_hull_meV_per_atom": 76, "magnetic_order": "antiferromagnetic", "kind_of_order_is_decided_in_this_method": false}, "notes_on_the_results": {"notes": ["The gap of these bands, 0.63 eV, is well under HSE06's, 2.55, but HSE06 can overstate the gaps of such compounds, so either may be the nearer.", "The magnetic cell is twice as large as the crystal's primitive cell. That folds the bands, so the next band can be the same one, brought from another wavevector.", "The remaining notes are on the crystal's structure and ground state.", "The crystal's relaxation began in space group P-3m1 with 14 atoms in the primitive cell, and didn't keep that symmetry.", "The magnetic order is undecided, since the lowest states are too close to rank with confidence.", "Without a U, the gap in r²SCAN of a compound with moments on an open d shell can be several times too narrow."], "on_the_method": {"known_error": "We have no test on magnets or on bands as narrow as its electrons' and holes', whose masses depend strongly on the functional, and whose real carriers often hop as small polarons."}}, "run_times": {"this_property": ["r²SCAN single point with band energies, 6 runs (28 atoms, 108 k-points, spin-polarised): from 58 s (bands at 1 k-point) to 3.0 min (bands at 320 k-points) on 16 vCPUs (Intel Xeon), summing to 11 min.", "BoltzTraP2, band interpolation and Boltzmann transport (28 atoms, 14 bands, 393 irreducible k-points): 8 s on 4 vCPUs (Intel Xeon).", "Together these used 2.8 vCPU-hours."]}}